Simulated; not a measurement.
{"formula": "CoIr", "space_group": "P4/mmm", "property": "optical response and colour of a metal", "method": {"name": "r²SCAN", "program": "dft", "known_error": "In our tests on 21 metals, its reflectance near 633 nm missed the measured one by 4 percentage points in the median, but by 19 to 28 in copper, TiN and AuAl₂, and in an earlier test by 38 in VN."}, "notes": ["The spectrum is that of independent particles, without local fields or spin–orbit coupling. The free electrons' damping isn't calculated, but taken as 0.1 eV. The transitions between bands are smeared by 0.1 eV, and their lifetimes, which would smooth peaks and dips, are left out.", "A reflectance is a flat surface's at normal incidence, and the colour is that of its mirror reflection in daylight. They and ε are means over polarisations. The film is free-standing and has that mean ε, and the sunlight is AM1.5G. The sphere is far smaller than the wavelength, and a value for a range is a mean over photon energy.", "These are the figures of the magnetic order that is given, and can change much with that order. The plasma energy and colour can be far off if the moments are false.", "The lowest plasmon is taken as the first energy at which ε₁ rises through zero with an ε₂ under 2, or under 5 if that zero is sharp.", "The remaining notes are on the crystal's structure and ground state.", "r²SCAN puts the magnetic metals Cr, Fe and Co too low in energy beside many of their compounds, so one that has been made can seem unstable, most of all where that element is among its competing phases.", "r²SCAN can give a metal moments that are too large, or that the real one lacks, and can choose the wrong order."], "caution": "The crystal's structure or ground state is in some doubt; see the notes after the results.", "values": {"unscreened_plasma_energy_of_free_electrons_eV": 6.19, "least_unscreened_plasma_energy_over_polarisations_eV": 4.84, "polarisation_of_plasmon_and_onset": "across c", "lowest_plasmon_eV": null, "interband_onset_eV": null, "reflectance_percent": {"450 nm": 75, "550 nm": 77, "633 nm": 76, "650 nm": 76}, "permittivity_at_633_nm": {"ε1": -26, "ε2": 39}, "interband_ε2": {"0.5 eV": 141, "0.75 eV": 119, "1 eV": 89, "1.25 eV": 69, "1.5 eV": 53, "2 eV": 37, "3 eV": 13, "5 eV": 7.0}, "plasmonic_quality_−ε1/ε2_at_633_nm": 0.66, "colour_CIELAB": {"L*": 90, "a*": -1, "b*": 1, "C*": 2}, "sunlight_absorbed_by_an_opaque_piece_percent": 23, "daylight_through_a_10_nm_film_percent": 10, "width_of_hyperbolic_range_eV": 0.0, "absorption_of_a_small_sphere_in_water_um2_per_um3": {"400 to 700 nm": 7.8, "700 to 1350 nm": 2.0}, "mean_interband_ε2_from_800_to_2500_nm": 91}, "structure": {"cell": {"a": 2.677, "c": 3.523}, "sites": [["Co", "1a", 0, 0, 0], ["Ir", "1d", 0.5, 0.5, 0.5]], "relaxed_in": "r²SCAN", "starting_structure": "a calculated one from the Alexandria database"}, "ground_state": {"method": "r²SCAN", "program": "dft", "energy_above_hull_meV_per_atom": 67, "magnetic_order": "antiferromagnetic"}, "notes_on_the_results": {"notes": ["The free electrons' plasma energy is 6.19 eV (6.8 across c and 4.8 along c). The plasmon is given for light polarised across c, where the crystal conducts best. That polarisation's ε₁ first rises through zero at 7.16 eV, but with an ε₂ of 3.3 that is too damped to count as a plasmon. With such a loss a zero counts only if its width is under a fifth of its energy, and this one's width is 1.69 eV. That polarisation has no plasmon up to 24 eV.", "For light polarised across c, the ε₂ of the transitions between bands is already over 1 at 0.3 eV, the lowest energy that is looked at, so no onset is given.", "The absorption of a small sphere of it in water has no strong, clear peak between 0.5 and 5 eV, but rises to 65 μm² per μm³ by 5 eV. The sphere's plasmon needs ε₁ near −3.5 and a small ε₂.", "From 7.17 eV to 7.50 eV, ε₁ is negative for one polarisation and positive for another, and that is the widest of several such stretches. But to count as hyperbolic it has to be larger in size than ε₂ in both, and no such range is 0.05 eV wide. Within that stretch it comes nearest at 7.36 eV, where ε is 0.46 + 4.2i across c and −0.44 + 3.0i along c.", "The remaining notes are on the crystal's structure and ground state.", "Another structure of this formula, one from the Materials Project in space group P-6m2, lies 56 meV per atom below the crystal."]}, "run_times": {"this_property": ["r²SCAN single point with independent-particle optics (4 atoms, 4,056 k-points, 1,014-point k-mesh for the optics, 73 bands, k·p interpolation between the k-points, spin-polarised): 3.0 min on 4 vCPUs (Intel Xeon)."]}}